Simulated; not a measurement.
{"formula": "Mg6CuAg", "space_group": "I4/mmm", "property": "electric field gradients and quadrupole couplings", "method": {"name": "r²SCAN", "program": "dft", "known_error": "In our tests on 74 crystals, 83 quadrupole couplings of various elements lay typically 10% from the measured ones, and within 25% four times in five, though small ones can be far off."}, "notes": ["The gradients are for atoms at rest. Vzz is the tensor's principal value of largest size. A coupling is the size of eQVzz/h, for the isotope's tabulated quadrupole moment Q (Stone, IAEA, INDC(NDS)-0833, 2021). A site's number counts its element's sites in the structure's order."], "caution": "Some of these results are doubtful; see the notes after them.", "values": {"sites": {"Mg1": {"Vzz_1e21_V_per_m2": 0.18, "asymmetry": 0.0, "isotope": "25Mg", "quadrupole_coupling_size_MHz": 0.869, "highest_NQR_line_MHz": 0.261}, "Mg2": {"Vzz_1e21_V_per_m2": 0.31, "asymmetry": 0.17, "isotope": "25Mg", "quadrupole_coupling_size_MHz": 1.51, "highest_NQR_line_MHz": 0.451}, "Cu": {"Vzz_1e21_V_per_m2": 0.78, "asymmetry": 0.0, "Vzz_axis": "along c", "isotope": "63Cu", "quadrupole_coupling_size_MHz": 4.14, "highest_NQR_line_MHz": 2.07}, "Ag": {"Vzz_1e21_V_per_m2": 1.96, "asymmetry": 0.0}}}, "structure": {"cell": {"a": 4.647, "c": 14.428}, "sites": [["Mg", "4e", 0, 0, 0.2493], ["Mg", "8g", 0, 0.5, 0.1064], ["Cu", "2a", 0, 0, 0], ["Ag", "2b", 0, 0, 0.5]], "relaxed_in": "r²SCAN", "starting_structure": "a calculated one from the Alexandria database"}, "ground_state": {"method": "r²SCAN", "program": "dft", "energy_above_hull_meV_per_atom": 48, "magnetic_order": "none"}, "notes_on_the_results": {"notes": ["At Cu, a coarser mesh of k-points changes the gradient by 19%.", "By Löwdin's projections, Cu's d orbitals hold 9.87 electrons, and dxy + dx²−y² − (dxz + dyz)/2 − dz² is 0.00, with z along the axis of Vzz. These counts move charge from anions to cations, so they compare only between sites with like neighbours, and to about 0.03 electron. A positive imbalance makes Vzz more positive, but uneven p orbitals, which aren't counted, often outweigh it.", "At Mg1, Mg2 and Ag, a coarser mesh of k-points may change the gradient by up to a quarter, or by 0.04 × 10²¹ V/m² where it is small."]}, "run_times": {"this_property": ["r²SCAN single point with electric field gradients (8 atoms, 2,700 k-points): 14 s on 16 vCPUs (AMD EPYC).", "r²SCAN single point with electric field gradients (8 atoms, 1,200 k-points): 14 s on 4 vCPUs (AMD EPYC).", "r²SCAN single point (8 atoms, 576 k-points): 16 s on 4 vCPUs (AMD EPYC).", "Together these used 5.7 vCPU-minutes."]}}